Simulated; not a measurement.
{"material": "amorphous Ti₀.₉La₀.₁O₁.₉₅ on 4H-SiC", "family": "amorphous insulators on GaN and silicon carbide", "design": {"channel": "4H-SiC", "host": "Ti", "guest": "La", "share": 0.1, "nitrogen": 0}, "what": "one periodic stack of amorphous Ti₀.₉La₀.₁O₁.₉₅ and 4H-SiC(0001), with two interfaces", "formula": "La4Ti31C120H24O80Si120", "method": "Quenched from the melt with the learned potential PET-MAD, and partly relaxed in r²SCAN with the channel's inner planes held. The barriers use this stack's line-up, HSE06 edges for the channel, and dielectric-dependent PBE0 edges for the vibrating glass. The channel is two mirrored halves, whose backs are capped with hydrogen and face each other across a gap.", "check_against_measurements": {"summary": "Barriers for holes were compared with 18 photoemission values from three groups, mostly of simple oxides on GaN. A change of insulator within one group's values was 0.63 eV off, against 1.03 eV for predicting no change, but among the metal oxides alone it was hardly better than predicting no change. Barriers for electrons failed the same check (1.6 eV off, no better than no change), and oxynitrides, the interface's own dipole and the other properties are unchecked.", "properties": {"barrier for holes": {"bar": "missed, with an error in a change of 0.63 eV, where 0.5 was allowed and predicting no change gives 1.03", "least_change_taken_as_resolved": "0.65 eV"}}, "failed": {"barrier for electrons": "an error in a change of 1.63 eV, against a bar of 0.50 and 1.60 for predicting no change"}}, "known_limit": "Against 12 measured cases on GaN and SiC, ten of this method's conduction edges were within about 0.8 eV, as often high as low. MgO's was about 3 eV too low, and that of an oxide of Al and Ti 1.5 eV too high. So a change in the barrier for electrons between insulators was no better than predicting none.", "caveats": ["By our own rule, a cell is partly crystallised if its cations' strongest Bragg peak is over half a perfect crystal's. Glassy ones have 0.15 to 0.4 of it, and some lie between.", "The hybrid's gaps of these glasses can miss those of real films by about 2 eV either way. Silica's is 9.9 eV against a measured 8.9 (Afanas'ev and Stesmans, 2000), and MgO's barriers on GaN are 2.3 eV for holes and 0.1 for electrons, against a measured 1.2 and 2.8 (Supardan and colleagues, 2019)."], "quench_ps": 14.4, "partly_crystallised": false, "strongest_bragg_peak_of_the_cations": 0.281, "barriers_ev": {"electrons": -0.644, "holes": 2.261}, "r2scan_gap_at_one_k_point_ev": 1.559, "largest_force_left_ev_angstrom": 0.185, "structure_from_learned_potential": {"lattice_angstrom": [[9.228, 5.328, 0.0], [-9.228, 5.328, 0.0], [0.0, 0.0, 45.033]], "sites_fractional": [["Si", 0.9966, 0.4985, 0.6083], ["Si", 0.1619, 0.8289, 0.6076], ["Si", 0.9966, 0.9976, 0.6069], ["Si", 0.1616, 0.3297, 0.6083], ["Si", 0.3291, 0.667, 0.6093], ["Si", 0.3276, 0.1631, 0.6079], ["Si", 0.4994, 0.5043, 0.61], ["Si", 0.6637, 0.8344, 0.6078], ["Si", 0.4961, 0.9991, 0.6087], ["Si", 0.6618, 0.3296, 0.6105], ["Si", 0.8255, 0.6662, 0.6098], ["Si", 0.8323, 0.1665, 0.6084], ["C", 0.1631, 0.6648, 0.5942], ["C", 0.3289, 0.9977, 0.5944], ["C", 0.1635, 0.1649, 0.5938], ["C", 0.3304, 0.4995, 0.5959], ["C", 0.4962, 0.8322, 0.5948], ["C", 0.4957, 0.3332, 0.596], ["C", 0.6629, 0.6673, 0.5942], ["C", 0.8313, 0.9997, 0.5943], ["C", 0.6646, 0.1657, 0.5949], ["C", 0.8288, 0.4994, 0.5962], ["C", 0.9952, 0.8294, 0.5944], ["C", 0.9972, 0.333, 0.5942], ["Si", 0.1662, 0.6663, 0.5525], ["Si", 0.3327, 0.9997, 0.5525], ["Si", 0.1664, 0.1665, 0.5522], ["Si", 0.3331, 0.5001, 0.5533], ["Si", 0.4992, 0.8329, 0.5528], ["Si", 0.4993, 0.3335, 0.5534], ["Si", 0.6659, 0.6665, 0.5527], ["Si", 0.8328, 0.9999, 0.5524], ["Si", 0.6664, 0.1668, 0.553], ["Si", 0.8322, 0.4998, 0.5534], ["Si", 0.9988, 0.8321, 0.5526], ["Si", 0.9994, 0.3334, 0.5525], ["C", 0.1667, 0.5, 0.5388], ["C", 0.3333, 0.8333, 0.5388], ["C", 0.1667, 1.0, 0.5388], ["C", 0.3333, 0.3333, 0.5388], ["C", 0.5, 0.6667, 0.5388], ["C", 0.5, 0.1667, 0.5388], ["C", 0.6667, 0.5, 0.5388], ["C", 0.8333, 0.8333, 0.5388], ["C", 0.6667, 1.0, 0.5388], ["C", 0.8333, 0.3333, 0.5388], ["C", 0.0, 0.6667, 0.5388], ["C", 0.0, 0.1667, 0.5388], ["Si", 0.1667, 0.5, 0.4967], ["Si", 0.3333, 0.8333, 0.4967], ["Si", 0.1667, 1.0, 0.4967], ["Si", 0.3333, 0.3333, 0.4967], ["Si", 0.5, 0.6667, 0.4967], ["Si", 0.5, 0.1667, 0.4967], ["Si", 0.6667, 0.5, 0.4967], ["Si", 0.8333, 0.8333, 0.4967], ["Si", 0.6667, 1.0, 0.4967], ["Si", 0.8333, 0.3333, 0.4967], ["Si", 0.0, 0.6667, 0.4967], ["Si", 0.0, 0.1667, 0.4967], ["C", 0.1667, 0.6667, 0.4827], ["C", 0.3333, 0.0, 0.4827], ["C", 0.1667, 0.1667, 0.4827], ["C", 0.3333, 0.5, 0.4827], ["C", 0.5, 0.8333, 0.4827], ["C", 0.5, 0.3333, 0.4827], ["C", 0.6667, 0.6667, 0.4827], ["C", 0.8333, 0.0, 0.4827], ["C", 0.6667, 0.1667, 0.4827], ["C", 0.8333, 0.5, 0.4827], ["C", 0.0, 0.8333, 0.4827], ["C", 0.0, 0.3333, 0.4827], ["Si", 0.1667, 0.6667, 0.4408], ["Si", 0.3333, 0.0, 0.4408], ["Si", 0.1667, 0.1667, 0.4408], ["Si", 0.3333, 0.5, 0.4408], ["Si", 0.5, 0.8333, 0.4408], ["Si", 0.5, 0.3333, 0.4408], ["Si", 0.6667, 0.6667, 0.4408], ["Si", 0.8333, 0.0, 0.4408], ["Si", 0.6667, 0.1667, 0.4408], ["Si", 0.8333, 0.5, 0.4408], ["Si", 0.0, 0.8333, 0.4408], ["Si", 0.0, 0.3333, 0.4408], ["C", 1.0, 0.5, 0.4269], ["C", 0.1667, 0.8333, 0.4269], ["C", 0.0, 0.0, 0.4269], ["C", 0.1667, 0.3333, 0.4269], ["C", 0.3333, 0.6667, 0.4269], ["C", 0.3333, 0.1667, 0.4269], ["C", 0.5, 0.5, 0.4269], ["C", 0.6667, 0.8333, 0.4269], ["C", 0.5, 1.0, 0.4269], ["C", 0.6667, 0.3333, 0.4269], ["C", 0.8333, 0.6667, 0.4269], ["C", 0.8333, 0.1667, 0.4269], ["Si", 1.0, 0.5, 0.3849], ["Si", 0.1667, 0.8333, 0.3849], ["Si", 0.0, 0.0, 0.3849], ["Si", 0.1667, 0.3333, 0.3849], ["Si", 0.3333, 0.6667, 0.3849], ["Si", 0.3333, 0.1667, 0.3849], ["Si", 0.5, 0.5, 0.3849], ["Si", 0.6667, 0.8333, 0.3849], ["Si", 0.5, 1.0, 0.3849], ["Si", 0.6667, 0.3333, 0.3849], ["Si", 0.8333, 0.6667, 0.3849], ["Si", 0.8333, 0.1667, 0.3849], ["C", 0.1667, 0.6667, 0.3709], ["C", 0.3333, 0.0, 0.3709], ["C", 0.1667, 0.1667, 0.3709], ["C", 0.3333, 0.5, 0.3709], ["C", 0.5, 0.8333, 0.3709], ["C", 0.5, 0.3333, 0.3709], ["C", 0.6667, 0.6667, 0.3709], ["C", 0.8333, 0.0, 0.3709], ["C", 0.6667, 0.1667, 0.3709], ["C", 0.8333, 0.5, 0.3709], ["C", 0.0, 0.8333, 0.3709], ["C", 0.0, 0.3333, 0.3709], ["H", 0.1667, 0.6667, 0.3471], ["H", 0.3333, 0.0, 0.3471], ["H", 0.1667, 0.1667, 0.3471], ["H", 0.3333, 0.5, 0.3471], ["H", 0.5, 0.8333, 0.3471], ["H", 0.5, 0.3333, 0.3471], ["H", 0.6667, 0.6667, 0.3471], ["H", 0.8333, 0.0, 0.3471], ["H", 0.6667, 0.1667, 0.3471], ["H", 0.8333, 0.5, 0.3471], ["H", 0.0, 0.8333, 0.3471], ["H", 0.0, 0.3333, 0.3471], ["Si", 0.0029, 0.5084, 0.0004], ["Si", 0.1741, 0.8413, 0.9982], ["Si", 0.0042, 0.0091, 0.9992], ["Si", 0.1687, 0.3394, 0.001], ["Si", 0.3368, 0.6709, 0.998], ["Si", 0.3311, 0.1701, 0.0013], ["Si", 0.5007, 0.4999, 0.9997], ["Si", 0.6764, 0.8409, 0.997], ["Si", 0.5037, 0.0099, 0.0005], ["Si", 0.672, 0.3411, 0.9997], ["Si", 0.8326, 0.6685, 0.0014], ["Si", 0.8362, 0.1728, 0.0004], ["C", 0.1712, 0.6734, 0.0134], ["C", 0.3349, 0.0047, 0.0147], ["C", 0.1673, 0.172, 0.0151], ["C", 0.3369, 0.5052, 0.0136], ["C", 0.506, 0.8397, 0.0115], ["C", 0.502, 0.3351, 0.014], ["C", 0.6661, 0.6708, 0.0134], ["C", 0.8367, 0.0047, 0.0138], ["C", 0.67, 0.1737, 0.0142], ["C", 0.8361, 0.5048, 0.0151], ["C", 0.0034, 0.8388, 0.0123], ["C", 0.0023, 0.3407, 0.014], ["Si", 0.1676, 0.6681, 0.0554], ["Si", 0.3333, 0.0004, 0.056], ["Si", 0.1664, 0.1673, 0.0563], ["Si", 0.3341, 0.5011, 0.0556], ["Si", 0.5015, 0.8343, 0.0547], ["Si", 0.5004, 0.3335, 0.0558], ["Si", 0.6661, 0.6677, 0.0555], ["Si", 0.8336, 0.0003, 0.0555], ["Si", 0.6671, 0.1679, 0.0559], ["Si", 0.8338, 0.5005, 0.0563], ["Si", 0.0011, 0.8345, 0.0552], ["Si", 0.0003, 0.3346, 0.0559], ["C", 0.1667, 0.5, 0.0698], ["C", 0.3333, 0.8333, 0.0698], ["C", 0.1667, 1.0, 0.0698], ["C", 0.3333, 0.3333, 0.0698], ["C", 0.5, 0.6667, 0.0698], ["C", 0.5, 0.1667, 0.0698], ["C", 0.6667, 0.5, 0.0698], ["C", 0.8333, 0.8333, 0.0698], ["C", 0.6667, 1.0, 0.0698], ["C", 0.8333, 0.3333, 0.0698], ["C", 0.0, 0.6667, 0.0698], ["C", 0.0, 0.1667, 0.0698], ["Si", 0.1667, 0.5, 0.1118], ["Si", 0.3333, 0.8333, 0.1118], ["Si", 0.1667, 1.0, 0.1118], ["Si", 0.3333, 0.3333, 0.1118], ["Si", 0.5, 0.6667, 0.1118], ["Si", 0.5, 0.1667, 0.1118], ["Si", 0.6667, 0.5, 0.1118], ["Si", 0.8333, 0.8333, 0.1118], ["Si", 0.6667, 1.0, 0.1118], ["Si", 0.8333, 0.3333, 0.1118], ["Si", 0.0, 0.6667, 0.1118], ["Si", 0.0, 0.1667, 0.1118], ["C", 0.1667, 0.6667, 0.1258], ["C", 0.3333, 0.0, 0.1258], ["C", 0.1667, 0.1667, 0.1258], ["C", 0.3333, 0.5, 0.1258], ["C", 0.5, 0.8333, 0.1258], ["C", 0.5, 0.3333, 0.1258], ["C", 0.6667, 0.6667, 0.1258], ["C", 0.8333, 0.0, 0.1258], ["C", 0.6667, 0.1667, 0.1258], ["C", 0.8333, 0.5, 0.1258], ["C", 0.0, 0.8333, 0.1258], ["C", 0.0, 0.3333, 0.1258], ["Si", 0.1667, 0.6667, 0.1677], ["Si", 0.3333, 0.0, 0.1677], ["Si", 0.1667, 0.1667, 0.1677], ["Si", 0.3333, 0.5, 0.1677], ["Si", 0.5, 0.8333, 0.1677], ["Si", 0.5, 0.3333, 0.1677], ["Si", 0.6667, 0.6667, 0.1677], ["Si", 0.8333, 0.0, 0.1677], ["Si", 0.6667, 0.1667, 0.1677], ["Si", 0.8333, 0.5, 0.1677], ["Si", 0.0, 0.8333, 0.1677], ["Si", 0.0, 0.3333, 0.1677], ["C", 1.0, 0.5, 0.1816], ["C", 0.1667, 0.8333, 0.1816], ["C", 0.0, 0.0, 0.1816], ["C", 0.1667, 0.3333, 0.1816], ["C", 0.3333, 0.6667, 0.1816], ["C", 0.3333, 0.1667, 0.1816], ["C", 0.5, 0.5, 0.1816], ["C", 0.6667, 0.8333, 0.1816], ["C", 0.5, 1.0, 0.1816], ["C", 0.6667, 0.3333, 0.1816], ["C", 0.8333, 0.6667, 0.1816], ["C", 0.8333, 0.1667, 0.1816], ["Si", 1.0, 0.5, 0.2236], ["Si", 0.1667, 0.8333, 0.2236], ["Si", 0.0, 0.0, 0.2236], ["Si", 0.1667, 0.3333, 0.2236], ["Si", 0.3333, 0.6667, 0.2236], ["Si", 0.3333, 0.1667, 0.2236], ["Si", 0.5, 0.5, 0.2236], ["Si", 0.6667, 0.8333, 0.2236], ["Si", 0.5, 1.0, 0.2236], ["Si", 0.6667, 0.3333, 0.2236], ["Si", 0.8333, 0.6667, 0.2236], ["Si", 0.8333, 0.1667, 0.2236], ["C", 0.1667, 0.6667, 0.2377], ["C", 0.3333, 0.0, 0.2377], ["C", 0.1667, 0.1667, 0.2377], ["C", 0.3333, 0.5, 0.2377], ["C", 0.5, 0.8333, 0.2377], ["C", 0.5, 0.3333, 0.2377], ["C", 0.6667, 0.6667, 0.2377], ["C", 0.8333, 0.0, 0.2377], ["C", 0.6667, 0.1667, 0.2377], ["C", 0.8333, 0.5, 0.2377], ["C", 0.0, 0.8333, 0.2377], ["C", 0.0, 0.3333, 0.2377], ["H", 0.1667, 0.6667, 0.2614], ["H", 0.3333, 0.0, 0.2614], ["H", 0.1667, 0.1667, 0.2614], ["H", 0.3333, 0.5, 0.2614], ["H", 0.5, 0.8333, 0.2614], ["H", 0.5, 0.3333, 0.2614], ["H", 0.6667, 0.6667, 0.2614], ["H", 0.8333, 0.0, 0.2614], ["H", 0.6667, 0.1667, 0.2614], ["H", 0.8333, 0.5, 0.2614], ["H", 0.0, 0.8333, 0.2614], ["H", 0.0, 0.3333, 0.2614], ["Ti", 0.2721, 0.0741, 0.7299], ["O", 0.4741, 0.0452, 0.7828], ["O", 0.2925, 0.1545, 0.7726], ["O", 0.6827, 0.705, 0.7592], ["Ti", 0.7972, 0.0474, 0.933], ["O", 0.3944, 0.554, 0.7448], ["O", 0.7057, 0.0581, 0.8056], ["Ti", 0.3166, 0.8544, 0.7858], ["Ti", 0.0487, 0.792, 0.8428], ["O", 0.0066, 0.4651, 0.7421], ["O", 0.0144, 0.0296, 0.9629], ["O", 0.8405, 0.2816, 0.6928], ["O", 0.8428, 0.1652, 0.6447], ["O", 0.3018, 0.2692, 0.7219], ["O", 0.4919, 0.6748, 0.8551], ["O", 0.2039, 0.7904, 0.8627], ["Ti", 0.1482, 0.9805, 0.6624], ["O", 0.8432, 0.9165, 0.9058], ["O", 0.8782, 0.6272, 0.7479], ["O", 0.4997, 0.036, 0.9645], ["O", 0.7543, 0.2991, 0.8496], ["O", 0.8047, 0.6765, 0.6459], ["O", 0.307, 0.1435, 0.6451], ["O", 0.5971, 0.5722, 0.7047], ["O", 0.198, 0.8824, 0.7533], ["O", 0.5322, 0.9649, 0.8579], ["Ti", 0.842, 0.2226, 0.8282], ["O", 0.9979, 0.5248, 0.9638], ["Ti", 0.9083, 0.9788, 0.7212], ["O", 0.014, 0.9174, 0.8605], ["O", 0.056, 0.3712, 0.8255], ["O", 0.5416, 0.7789, 0.6964], ["O", 0.1653, 0.3336, 0.965], ["Ti", 0.165, 0.2812, 0.8225], ["Ti", 0.8192, 0.3452, 0.7268], ["O", 0.6809, 0.0618, 0.9124], ["Ti", 0.5432, 0.7403, 0.7345], ["O", 0.1506, 0.6482, 0.7799], ["Ti", 0.8256, 0.4529, 0.878], ["O", 0.9181, 0.6913, 0.9181], ["O", 0.3134, 0.6719, 0.6455], ["La", 0.1904, 0.6724, 0.9267], ["O", 0.4924, 0.9984, 0.6444], ["La", 0.506, 0.2501, 0.8067], ["O", 0.6257, 0.6222, 0.9158], ["O", 0.954, 0.4723, 0.906], ["O", 0.8653, 0.3366, 0.791], ["La", 0.6365, 0.0278, 0.6809], ["O", 0.7092, 0.8528, 0.9605], ["O", 0.2197, 0.9133, 0.8115], ["Ti", 0.5084, 0.523, 0.8426], ["La", 0.4957, 0.3309, 0.6794], ["Ti", 0.3225, 0.2175, 0.8854], ["O", 0.0711, 0.0977, 0.8096], ["Ti", 0.6786, 0.5426, 0.7376], ["O", 0.9775, 0.1421, 0.699], ["Ti", 0.3697, 0.9566, 0.8709], ["O", 0.6903, 0.3661, 0.9637], ["O", 0.0068, 0.5, 0.6449], ["O", 0.8313, 0.1727, 0.9649], ["O", 0.8217, 0.8292, 0.696], ["O", 0.7111, 0.823, 0.8168], ["Ti", 0.0558, 0.4417, 0.7825], ["O", 0.5354, 0.4069, 0.7624], ["Ti", 0.3704, 0.0484, 0.9412], ["Ti", 0.9873, 0.0612, 0.8799], ["O", 0.8167, 0.6529, 0.9654], ["Ti", 0.6332, 0.0233, 0.7669], ["O", 0.4521, 0.2082, 0.9154], ["O", 0.6573, 0.5433, 0.8175], ["O", 0.1441, 0.3088, 0.6441], ["O", 0.4096, 0.7852, 0.8096], ["O", 0.121, 0.9883, 0.7017], ["Ti", 0.7618, 0.7164, 0.797], ["O", 0.4692, 0.8445, 0.7534], ["O", 0.7366, 0.9588, 0.739], ["O", 0.4983, 0.477, 0.9638], ["O", 0.686, 0.1757, 0.7434], ["O", 0.6489, 0.3202, 0.6461], ["O", 0.3239, 0.3536, 0.9162], ["O", 0.4934, 0.4049, 0.8709], ["O", 0.9994, 0.1831, 0.9143], ["Ti", 0.1572, 0.6135, 0.6707], ["O", 0.1549, 0.8262, 0.6448], ["Ti", 0.3356, 0.3714, 0.7559], ["O", 0.9082, 0.611, 0.8538], ["Ti", 0.1428, 0.1935, 0.9388], ["O", 0.3104, 0.1603, 0.9649], ["O", 0.164, 0.3478, 0.7766], ["Ti", 0.5167, 0.4282, 0.9262], ["O", 0.0097, 0.9804, 0.754], ["O", 0.1998, 0.8593, 0.9618], ["O", 0.0074, 0.9916, 0.6435], ["O", 0.1213, 0.6987, 0.7041], ["O", 0.9575, 0.7957, 0.8034], ["Ti", 0.5598, 0.8449, 0.8338], ["Ti", 0.0658, 0.6767, 0.7422], ["O", 0.1686, 0.077, 0.907], ["Ti", 0.795, 0.7578, 0.9301], ["O", 0.667, 0.8409, 0.6445], ["Ti", 0.6776, 0.7069, 0.6699], ["O", 0.4161, 0.0975, 0.7085], ["O", 0.6988, 0.4295, 0.9078], ["O", 0.1784, 0.2335, 0.8617], ["O", 0.1406, 0.4604, 0.6895], ["O", 0.3279, 0.6646, 0.9623], ["O", 0.346, 0.918, 0.9108], ["O", 0.5144, 0.5242, 0.6464], ["Ti", 0.842, 0.509, 0.9392], ["O", 0.8892, 0.115, 0.8542], ["Ti", 0.1124, 0.9856, 0.7867], ["Ti", 0.0071, 0.2838, 0.6726], ["O", 0.374, 0.12, 0.8556], ["O", 0.6972, 0.4058, 0.7144], ["O", 0.3671, 0.3864, 0.8161]]}, "structure_after_r2scan": {"lattice_angstrom": [[9.228, 5.328, 0.0], [-9.228, 5.328, 0.0], [0.0, 0.0, 45.033]], "sites_fractional": [["Si", 0.996, 0.498, 0.6081], ["Si", 0.1627, 0.8288, 0.6073], ["Si", 0.9967, 0.9951, 0.607], ["Si", 0.1605, 0.3262, 0.6084], ["Si", 0.3273, 0.6633, 0.6101], ["Si", 0.3271, 0.1606, 0.6079], ["Si", 0.4997, 0.4996, 0.6103], ["Si", 0.6628, 0.8298, 0.6083], ["Si", 0.4971, 0.998, 0.6088], ["Si", 0.6649, 0.3286, 0.6095], ["Si", 0.827, 0.6641, 0.6089], ["Si", 0.8317, 0.1632, 0.609], ["C", 0.1636, 0.6637, 0.5945], ["C", 0.33, 0.9966, 0.5943], ["C", 0.1634, 0.1627, 0.5938], ["C", 0.3304, 0.4968, 0.5966], ["C", 0.4955, 0.8293, 0.5955], ["C", 0.4962, 0.3301, 0.5961], ["C", 0.6626, 0.6641, 0.5943], ["C", 0.8304, 0.9965, 0.5948], ["C", 0.6655, 0.1636, 0.5948], ["C", 0.8295, 0.4983, 0.5953], ["C", 0.9957, 0.8282, 0.5942], ["C", 0.9966, 0.3313, 0.5947], ["Si", 0.1664, 0.6662, 0.5526], ["Si", 0.3329, 0.9995, 0.5525], ["Si", 0.1663, 0.1661, 0.5523], ["Si", 0.3331, 0.4997, 0.5535], ["Si", 0.4989, 0.8322, 0.5531], ["Si", 0.4991, 0.3328, 0.5533], ["Si", 0.6657, 0.666, 0.5527], ["Si", 0.8326, 0.9993, 0.5527], ["Si", 0.6668, 0.1663, 0.553], ["Si", 0.8326, 0.4997, 0.553], ["Si", 0.9989, 0.8319, 0.5524], ["Si", 0.9991, 0.3329, 0.5528], ["C", 0.1667, 0.5, 0.5388], ["C", 0.3333, 0.8333, 0.5388], ["C", 0.1667, 1.0, 0.5388], ["C", 0.3333, 0.3333, 0.5388], ["C", 0.5, 0.6667, 0.5388], ["C", 0.5, 0.1667, 0.5388], ["C", 0.6667, 0.5, 0.5388], ["C", 0.8333, 0.8333, 0.5388], ["C", 0.6667, 1.0, 0.5388], ["C", 0.8333, 0.3333, 0.5388], ["C", 0.0, 0.6667, 0.5388], ["C", 0.0, 0.1667, 0.5388], ["Si", 0.1667, 0.5, 0.4967], ["Si", 0.3333, 0.8333, 0.4967], ["Si", 0.1667, 1.0, 0.4967], ["Si", 0.3333, 0.3333, 0.4967], ["Si", 0.5, 0.6667, 0.4967], ["Si", 0.5, 0.1667, 0.4967], ["Si", 0.6667, 0.5, 0.4967], ["Si", 0.8333, 0.8333, 0.4967], ["Si", 0.6667, 1.0, 0.4967], ["Si", 0.8333, 0.3333, 0.4967], ["Si", 0.0, 0.6667, 0.4967], ["Si", 0.0, 0.1667, 0.4967], ["C", 0.1667, 0.6667, 0.4827], ["C", 0.3333, 0.0, 0.4827], ["C", 0.1667, 0.1667, 0.4827], ["C", 0.3333, 0.5, 0.4827], ["C", 0.5, 0.8333, 0.4827], ["C", 0.5, 0.3333, 0.4827], ["C", 0.6667, 0.6667, 0.4827], ["C", 0.8333, 0.0, 0.4827], ["C", 0.6667, 0.1667, 0.4827], ["C", 0.8333, 0.5, 0.4827], ["C", 0.0, 0.8333, 0.4827], ["C", 0.0, 0.3333, 0.4827], ["Si", 0.1667, 0.6667, 0.4408], ["Si", 0.3333, 0.0, 0.4408], ["Si", 0.1667, 0.1667, 0.4408], ["Si", 0.3333, 0.5, 0.4408], ["Si", 0.5, 0.8333, 0.4408], ["Si", 0.5, 0.3333, 0.4408], ["Si", 0.6667, 0.6667, 0.4408], ["Si", 0.8333, 0.0, 0.4408], ["Si", 0.6667, 0.1667, 0.4408], ["Si", 0.8333, 0.5, 0.4408], ["Si", 0.0, 0.8333, 0.4408], ["Si", 0.0, 0.3333, 0.4408], ["C", 1.0, 0.5, 0.4269], ["C", 0.1667, 0.8333, 0.4269], ["C", 0.0, 0.0, 0.4269], ["C", 0.1667, 0.3333, 0.4269], ["C", 0.3333, 0.6667, 0.4269], ["C", 0.3333, 0.1667, 0.4269], ["C", 0.5, 0.5, 0.4269], ["C", 0.6667, 0.8333, 0.4269], ["C", 0.5, 1.0, 0.4269], ["C", 0.6667, 0.3333, 0.4269], ["C", 0.8333, 0.6667, 0.4269], ["C", 0.8333, 0.1667, 0.4269], ["Si", 1.0, 0.5, 0.3849], ["Si", 0.1667, 0.8333, 0.3849], ["Si", 0.0, 0.0, 0.3849], ["Si", 0.1667, 0.3333, 0.3849], ["Si", 0.3333, 0.6667, 0.3849], ["Si", 0.3333, 0.1667, 0.3849], ["Si", 0.5, 0.5, 0.3849], ["Si", 0.6667, 0.8333, 0.3849], ["Si", 0.5, 1.0, 0.3849], ["Si", 0.6667, 0.3333, 0.3849], ["Si", 0.8333, 0.6667, 0.3849], ["Si", 0.8333, 0.1667, 0.3849], ["C", 0.1667, 0.6667, 0.3709], ["C", 0.3333, 0.0, 0.3709], ["C", 0.1667, 0.1667, 0.3709], ["C", 0.3333, 0.5, 0.3709], ["C", 0.5, 0.8333, 0.3709], ["C", 0.5, 0.3333, 0.3709], ["C", 0.6667, 0.6667, 0.3709], ["C", 0.8333, 0.0, 0.3709], ["C", 0.6667, 0.1667, 0.3709], ["C", 0.8333, 0.5, 0.3709], ["C", 0.0, 0.8333, 0.3709], ["C", 0.0, 0.3333, 0.3709], ["H", 0.1667, 0.6667, 0.3471], ["H", 0.3333, 0.0, 0.3471], ["H", 0.1667, 0.1667, 0.3471], ["H", 0.3333, 0.5, 0.3471], ["H", 0.5, 0.8333, 0.3471], ["H", 0.5, 0.3333, 0.3471], ["H", 0.6667, 0.6667, 0.3471], ["H", 0.8333, 0.0, 0.3471], ["H", 0.6667, 0.1667, 0.3471], ["H", 0.8333, 0.5, 0.3471], ["H", 0.0, 0.8333, 0.3471], ["H", 0.0, 0.3333, 0.3471], ["Si", 0.0024, 0.5046, 0.0003], ["Si", 0.174, 0.8391, 0.9986], ["Si", 0.006, 0.0072, 0.9995], ["Si", 0.1704, 0.3372, 0.0006], ["Si", 0.3363, 0.6687, 0.9983], ["Si", 0.3338, 0.1692, 0.0015], ["Si", 0.5001, 0.4997, 0.0011], ["Si", 0.6779, 0.838, 0.997], ["Si", 0.5047, 0.0066, 0.0007], ["Si", 0.6693, 0.3403, 0.9993], ["Si", 0.8343, 0.6668, 0.0017], ["Si", 0.8368, 0.1702, 0.9998], ["C", 0.1703, 0.671, 0.0131], ["C", 0.3362, 0.0032, 0.0145], ["C", 0.1693, 0.1705, 0.0149], ["C", 0.3359, 0.5037, 0.014], ["C", 0.5068, 0.8373, 0.0113], ["C", 0.502, 0.3343, 0.0144], ["C", 0.6679, 0.6693, 0.0136], ["C", 0.8377, 0.0033, 0.0135], ["C", 0.6709, 0.1731, 0.0134], ["C", 0.8357, 0.5018, 0.0147], ["C", 0.0042, 0.8372, 0.0124], ["C", 0.0031, 0.3378, 0.0134], ["Si", 0.1673, 0.6675, 0.0554], ["Si", 0.3334, 0.0002, 0.0561], ["Si", 0.1668, 0.1671, 0.0563], ["Si", 0.3335, 0.5007, 0.0558], ["Si", 0.5017, 0.8338, 0.0548], ["Si", 0.5004, 0.333, 0.0561], ["Si", 0.6664, 0.6676, 0.0557], ["Si", 0.8338, 0.0001, 0.0554], ["Si", 0.6674, 0.1682, 0.0556], ["Si", 0.8335, 0.4996, 0.0562], ["Si", 0.0011, 0.8343, 0.0553], ["Si", 0.0005, 0.3341, 0.0557], ["C", 0.1667, 0.5, 0.0698], ["C", 0.3333, 0.8333, 0.0698], ["C", 0.1667, 1.0, 0.0698], ["C", 0.3333, 0.3333, 0.0698], ["C", 0.5, 0.6667, 0.0698], ["C", 0.5, 0.1667, 0.0698], ["C", 0.6667, 0.5, 0.0698], ["C", 0.8333, 0.8333, 0.0698], ["C", 0.6667, 1.0, 0.0698], ["C", 0.8333, 0.3333, 0.0698], ["C", 0.0, 0.6667, 0.0698], ["C", 0.0, 0.1667, 0.0698], ["Si", 0.1667, 0.5, 0.1118], ["Si", 0.3333, 0.8333, 0.1118], ["Si", 0.1667, 1.0, 0.1118], ["Si", 0.3333, 0.3333, 0.1118], ["Si", 0.5, 0.6667, 0.1118], ["Si", 0.5, 0.1667, 0.1118], ["Si", 0.6667, 0.5, 0.1118], ["Si", 0.8333, 0.8333, 0.1118], ["Si", 0.6667, 1.0, 0.1118], ["Si", 0.8333, 0.3333, 0.1118], ["Si", 0.0, 0.6667, 0.1118], ["Si", 0.0, 0.1667, 0.1118], ["C", 0.1667, 0.6667, 0.1258], ["C", 0.3333, 0.0, 0.1258], ["C", 0.1667, 0.1667, 0.1258], ["C", 0.3333, 0.5, 0.1258], ["C", 0.5, 0.8333, 0.1258], ["C", 0.5, 0.3333, 0.1258], ["C", 0.6667, 0.6667, 0.1258], ["C", 0.8333, 0.0, 0.1258], ["C", 0.6667, 0.1667, 0.1258], ["C", 0.8333, 0.5, 0.1258], ["C", 0.0, 0.8333, 0.1258], ["C", 0.0, 0.3333, 0.1258], ["Si", 0.1667, 0.6667, 0.1677], ["Si", 0.3333, 0.0, 0.1677], ["Si", 0.1667, 0.1667, 0.1677], ["Si", 0.3333, 0.5, 0.1677], ["Si", 0.5, 0.8333, 0.1677], ["Si", 0.5, 0.3333, 0.1677], ["Si", 0.6667, 0.6667, 0.1677], ["Si", 0.8333, 0.0, 0.1677], ["Si", 0.6667, 0.1667, 0.1677], ["Si", 0.8333, 0.5, 0.1677], ["Si", 0.0, 0.8333, 0.1677], ["Si", 0.0, 0.3333, 0.1677], ["C", 1.0, 0.5, 0.1816], ["C", 0.1667, 0.8333, 0.1816], ["C", 0.0, 0.0, 0.1816], ["C", 0.1667, 0.3333, 0.1816], ["C", 0.3333, 0.6667, 0.1816], ["C", 0.3333, 0.1667, 0.1816], ["C", 0.5, 0.5, 0.1816], ["C", 0.6667, 0.8333, 0.1816], ["C", 0.5, 1.0, 0.1816], ["C", 0.6667, 0.3333, 0.1816], ["C", 0.8333, 0.6667, 0.1816], ["C", 0.8333, 0.1667, 0.1816], ["Si", 1.0, 0.5, 0.2236], ["Si", 0.1667, 0.8333, 0.2236], ["Si", 0.0, 0.0, 0.2236], ["Si", 0.1667, 0.3333, 0.2236], ["Si", 0.3333, 0.6667, 0.2236], ["Si", 0.3333, 0.1667, 0.2236], ["Si", 0.5, 0.5, 0.2236], ["Si", 0.6667, 0.8333, 0.2236], ["Si", 0.5, 1.0, 0.2236], ["Si", 0.6667, 0.3333, 0.2236], ["Si", 0.8333, 0.6667, 0.2236], ["Si", 0.8333, 0.1667, 0.2236], ["C", 0.1667, 0.6667, 0.2377], ["C", 0.3333, 0.0, 0.2377], ["C", 0.1667, 0.1667, 0.2377], ["C", 0.3333, 0.5, 0.2377], ["C", 0.5, 0.8333, 0.2377], ["C", 0.5, 0.3333, 0.2377], ["C", 0.6667, 0.6667, 0.2377], ["C", 0.8333, 0.0, 0.2377], ["C", 0.6667, 0.1667, 0.2377], ["C", 0.8333, 0.5, 0.2377], ["C", 0.0, 0.8333, 0.2377], ["C", 0.0, 0.3333, 0.2377], ["H", 0.1667, 0.6667, 0.2614], ["H", 0.3333, 0.0, 0.2614], ["H", 0.1667, 0.1667, 0.2614], ["H", 0.3333, 0.5, 0.2614], ["H", 0.5, 0.8333, 0.2614], ["H", 0.5, 0.3333, 0.2614], ["H", 0.6667, 0.6667, 0.2614], ["H", 0.8333, 0.0, 0.2614], ["H", 0.6667, 0.1667, 0.2614], ["H", 0.8333, 0.5, 0.2614], ["H", 0.0, 0.8333, 0.2614], ["H", 0.0, 0.3333, 0.2614], ["Ti", 0.2832, 0.0308, 0.7292], ["O", 0.4819, 0.9932, 0.7918], ["O", 0.3069, 0.1153, 0.7715], ["O", 0.6845, 0.6725, 0.7582], ["Ti", 0.8149, 0.0452, 0.9324], ["O", 0.3922, 0.5077, 0.7428], ["O", 0.7094, 0.9844, 0.809], ["Ti", 0.3232, 0.8108, 0.7887], ["Ti", 0.052, 0.7538, 0.8454], ["O", 0.9952, 0.4276, 0.7429], ["O", 0.0232, 0.0273, 0.9628], ["O", 0.8262, 0.2058, 0.6995], ["O", 0.8393, 0.1556, 0.6455], ["O", 0.3117, 0.2256, 0.721], ["O", 0.4823, 0.6174, 0.8566], ["O", 0.2022, 0.7496, 0.8671], ["Ti", 0.1476, 0.9773, 0.6632], ["O", 0.8555, 0.9022, 0.9066], ["O", 0.8791, 0.6013, 0.7553], ["O", 0.5012, 0.0273, 0.9644], ["O", 0.7645, 0.2547, 0.846], ["O", 0.8102, 0.6719, 0.6454], ["O", 0.3073, 0.1408, 0.6454], ["O", 0.6166, 0.5432, 0.7033], ["O", 0.2095, 0.8462, 0.7558], ["O", 0.5293, 0.9071, 0.8598], ["Ti", 0.8487, 0.1672, 0.8266], ["O", 0.9944, 0.5127, 0.9635], ["Ti", 0.9236, 0.9589, 0.7219], ["O", 0.0278, 0.8866, 0.8633], ["O", 0.0583, 0.3342, 0.8224], ["O", 0.543, 0.743, 0.6984], ["O", 0.1732, 0.3278, 0.9643], ["Ti", 0.1823, 0.2559, 0.8236], ["Ti", 0.8062, 0.2804, 0.7324], ["O", 0.7086, 0.0672, 0.9096], ["Ti", 0.5376, 0.6899, 0.7361], ["O", 0.1565, 0.6013, 0.7789], ["Ti", 0.8299, 0.4054, 0.8772], ["O", 0.9286, 0.6776, 0.9189], ["O", 0.3065, 0.6598, 0.6467], ["La", 0.1878, 0.6611, 0.9266], ["O", 0.495, 0.9999, 0.6445], ["La", 0.5133, 0.2119, 0.8091], ["O", 0.6394, 0.5926, 0.9178], ["O", 0.9618, 0.4509, 0.906], ["O", 0.8631, 0.2429, 0.784], ["La", 0.6146, 0.9836, 0.6818], ["O", 0.7152, 0.8453, 0.9603], ["O", 0.2183, 0.8601, 0.8143], ["Ti", 0.5359, 0.5034, 0.8368], ["La", 0.5084, 0.3054, 0.6788], ["Ti", 0.3537, 0.2084, 0.8856], ["O", 0.108, 0.0739, 0.8109], ["Ti", 0.6904, 0.5091, 0.7367], ["O", 0.0145, 0.1219, 0.6989], ["Ti", 0.3744, 0.9187, 0.8712], ["O", 0.6724, 0.3656, 0.9623], ["O", 0.0011, 0.5054, 0.6448], ["O", 0.8341, 0.1664, 0.9641], ["O", 0.8224, 0.8153, 0.6966], ["O", 0.6761, 0.7139, 0.8188], ["Ti", 0.0607, 0.3891, 0.7801], ["O", 0.5427, 0.3726, 0.7597], ["Ti", 0.3673, 0.0299, 0.9417], ["Ti", 0.0108, 0.0364, 0.8819], ["O", 0.8237, 0.6491, 0.9657], ["Ti", 0.6503, 0.9905, 0.7692], ["O", 0.4679, 0.1936, 0.9161], ["O", 0.6785, 0.4811, 0.811], ["O", 0.1392, 0.2988, 0.6441], ["O", 0.3971, 0.7202, 0.8122], ["O", 0.1248, 0.9498, 0.7033], ["Ti", 0.775, 0.6596, 0.7941], ["O", 0.4883, 0.8103, 0.7568], ["O", 0.7692, 0.9653, 0.741], ["O", 0.4918, 0.4785, 0.9652], ["O", 0.6399, 0.1296, 0.748], ["O", 0.6632, 0.324, 0.6452], ["O", 0.3495, 0.3427, 0.9153], ["O", 0.5155, 0.3672, 0.8621], ["O", 0.0168, 0.1696, 0.9136], ["Ti", 0.1463, 0.5893, 0.6717], ["O", 0.157, 0.8314, 0.6446], ["Ti", 0.344, 0.3238, 0.7551], ["O", 0.9076, 0.5703, 0.8548], ["Ti", 0.1598, 0.1878, 0.9393], ["O", 0.3229, 0.1631, 0.9643], ["O", 0.1677, 0.3042, 0.7734], ["Ti", 0.5286, 0.4036, 0.933], ["O", 0.0125, 0.9377, 0.7561], ["O", 0.2006, 0.8573, 0.9619], ["O", 0.007, 0.9876, 0.6437], ["O", 0.1172, 0.6706, 0.7065], ["O", 0.9623, 0.7676, 0.8067], ["Ti", 0.5525, 0.7872, 0.8347], ["Ti", 0.0638, 0.636, 0.7448], ["O", 0.187, 0.0653, 0.9073], ["Ti", 0.797, 0.744, 0.9318], ["O", 0.6612, 0.8248, 0.6452], ["Ti", 0.6784, 0.6868, 0.6695], ["O", 0.4222, 0.0561, 0.7056], ["O", 0.7103, 0.4047, 0.9056], ["O", 0.202, 0.2178, 0.8621], ["O", 0.1159, 0.4288, 0.6898], ["O", 0.3267, 0.6607, 0.9625], ["O", 0.3598, 0.9052, 0.9115], ["O", 0.5186, 0.5119, 0.647], ["Ti", 0.8468, 0.4995, 0.9371], ["O", 0.916, 0.0863, 0.8534], ["Ti", 0.1227, 0.9458, 0.7868], ["Ti", 0.0009, 0.2473, 0.6736], ["O", 0.3844, 0.0845, 0.857], ["O", 0.7237, 0.3776, 0.716], ["O", 0.3801, 0.3668, 0.8121]]}, "definitions": "The barrier for holes is the channel's valence edge less the insulator's, and that for electrons is the insulator's conduction edge less the channel's. By our own rule, the glass's valence edge passes over one filled level for every 20 anions, which in oxides usually puts it 0.2 to 0.7 eV under the highest, and with nitrogen can put it further. Its conduction edge passes over up to as many empty levels that are spread over fewer than ten atoms.", "run_times": ["r²SCAN and HSE06 on the channel's crystal (8 atoms): 8 s on 16 vCPUs (Intel Xeon).", "melt, quench and vibrations of the glass with PET-MAD, 6 runs (103 atoms): 2,881 to 3,139 s each on 4 vCPUs (AMD EPYC).", "r²SCAN relaxation of the glass in the DFT code, 6 runs (103 atoms): 162 to 531 s each on 16 vCPUs (AMD EPYC, Intel Xeon).", "levels of the glass in the DFT code, once with HSE06 and twice with dielectric-dependent PBE0, 6 runs (103 atoms): 287 to 853 s each on 16 vCPUs (AMD EPYC, Intel Xeon).", "melt and quench of the insulator on the channel with PET-MAD, 10 runs (283 atoms): 866 to 1,458 s each on 16 vCPUs (AMD EPYC, Intel Xeon).", "r²SCAN relaxation of the stack in the DFT code, 10 runs (379 atoms): 269 to 809 s each on 16 vCPUs (Intel Xeon)."]}